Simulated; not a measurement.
{"formula": "Rb2UPuSe6", "space_group": "Fm-3m", "property": "optical response and colour of a metal", "method": {"name": "r²SCAN+rVV10", "program": "dft", "known_error": "In our tests on 21 metals, its reflectance near 633 nm missed the measured one by 4 percentage points in the median, but by 19 to 28 in copper, TiN and AuAl₂, and in an earlier test by 38 in VN."}, "notes": ["The spectrum is that of independent particles, without local fields or spin–orbit coupling. The free electrons' damping isn't calculated, but taken as 0.1 eV. The transitions between bands are smeared by 0.1 eV, and their lifetimes, which would smooth peaks and dips, are left out.", "A reflectance is a flat surface's at normal incidence, and the colour is that of its mirror reflection in daylight. They and ε are means over polarisations. The film is free-standing and has that mean ε, and the sunlight is AM1.5G. The sphere is far smaller than the wavelength, and a value for a range is a mean over photon energy. The dip is the lowest clear local minimum from 390 to 750 nm, and its place is only rough.", "The lowest plasmon is taken as the first energy at which ε₁ rises through zero with an ε₂ under 2, or under 5 if that zero is sharp. The strongest peak of energy loss can lie far higher. Over 8 eV ε₁ often grazes zero, so the plasmon can be many eV wide, and another zero could have counted. Its energy hasn't been tested against measurement.", "The remaining notes are on the crystal's structure and ground state.", "A partly filled 5f shell has several states in r²SCAN, and a calculation can end in one that is up to 0.1 eV per atom above the lowest, with another gap and another ranking of the magnetic orders.", "The ground state's moments on uranium and plutonium are the spins alone, without the orbital moments that spin–orbit coupling brings. The real moments on uranium and plutonium, and their order, may be quite different, or they may vanish.", "r²SCAN puts the filled 5f levels of uranium and plutonium too high and the empty ones too low, which can close a gap, and then makes its magnetic order unreliable.", "r²SCAN+rVV10 can give a metal moments that are too large, or that the real one lacks, and can choose the wrong order."], "caution": "The crystal's structure or ground state is in some doubt; see the notes after the results.", "values": {"unscreened_plasma_energy_of_free_electrons_eV": 0.59, "polarisation_of_plasmon_and_onset": "in the direction in which the crystal conducts best", "lowest_plasmon_eV": 11.59, "interband_onset_eV": null, "reflectance_percent": {"450 nm": 26, "550 nm": 22, "633 nm": 20, "650 nm": 20}, "permittivity_at_633_nm": {"ε1": 4.2, "ε2": 3.7}, "dip_in_reflectance": {"wavelength_nm": 630, "reflectance_percent": 20}, "interband_ε2": {"0.5 eV": 13, "0.75 eV": 6.3, "1 eV": 5.1, "1.25 eV": 6.3, "1.5 eV": 7.8, "2 eV": 3.6, "3 eV": 5.6, "5 eV": 4.5}, "colour_CIELAB": {"L*": 54, "a*": -2, "b*": -5, "C*": 6}, "sunlight_absorbed_by_an_opaque_piece_percent": 73, "daylight_through_a_10_nm_film_percent": 64, "width_of_hyperbolic_range_eV": null, "absorption_of_a_small_sphere_in_water_um2_per_um3": {"400 to 700 nm": 13, "700 to 1350 nm": 7.2}, "mean_interband_ε2_from_800_to_2500_nm": 7.0}, "structure": {"cell": {"a": 10.86}, "sites": [["Rb", "8c", 0.25, 0.25, 0.25], ["U", "4a", 0, 0, 0], ["Pu", "4b", 0.5, 0.5, 0.5], ["Se", "24e", 0.245, 0, 0]], "relaxed_in": "r²SCAN+rVV10", "starting_structure": "a calculated one from the Alexandria database"}, "ground_state": {"method": "r²SCAN+rVV10", "program": "dft", "energy_above_hull_meV_per_atom": 101, "magnetic_order": "ferromagnetic"}, "notes_on_the_results": {"notes": ["The plasmon is given for light polarised in the direction in which the crystal conducts best. That polarisation's ε₁ first rises through zero at 0.71 eV, but with an ε₂ of 7.9 that is too damped to count as a plasmon. The lowest zero that is sharp, or has little loss, is the plasmon at 11.59 eV.", "Up to 8 eV, the mean ε₂ of the transitions between bands has local peaks of 7.9 at 1.5 eV and 6.5 at 3.8 eV. For light polarised in the direction in which the crystal conducts best, the ε₂ of the transitions between bands is already over 1 at 0.3 eV, the lowest energy that is looked at, so no onset is given. A clear window, in which it stays under 1 just above the plasmon, is looked for only where the plasmon lies under 5 eV.", "Between 0.5 and 5 eV, a small sphere of it in water absorbs with its most prominent peak at 1.76 eV, where its cross-section for each volume is 14 μm² per μm³ and ε is 3.1 + 5.4i for the polarisation that absorbs most. By 5 eV that cross-section has risen further, to 49. The sphere's plasmon needs ε₁ near −3.5 and a small ε₂.", "From 0.33 eV to 0.71 eV, ε₁ is negative for one polarisation and positive for another. But to count as hyperbolic it has to be larger in size than ε₂ in both, and no such range is 0.05 eV wide. Within that stretch it comes nearest at 0.60 eV, where ε is −1.7 + 12i at 55° from a and 5.4 + 9.3i at 45° from b.", "These are the figures of the magnetic order that is given, and can change much with that order. The plasma energy and colour can be far off if the moments are false. Correlation, which makes the electrons of a narrow f band heavier, is left out, so the real plasma energies are probably lower. Its magnetic order, with its orbitals, has less symmetry than the structure, and so adds to any difference between polarisations. Domains, or warmth, would average that part out. r²SCAN+rVV10 misplaces the f levels of uranium and Pu, so the transitions from or to them are unreliable.", "The order of its spins splits polarisations that the structure makes alike, so its contrast between polarisations and any hyperbolic range may owe something to that order, and aren't given as values.", "The remaining notes are on the crystal's structure and ground state.", "A distortion to a lower symmetry strains the crystal by up to 0.5% and shifts atoms by up to 0.01 Å, which is averaged out in the structure that is given."]}, "run_times": {"this_property": ["r²SCAN+rVV10 single point with independent-particle optics (10 atoms, 7×7×7 k-mesh, 110 empty bands, k·p interpolation between the k-points, spin-polarised): 3.3 h on 16 vCPUs (Intel Xeon)."]}}